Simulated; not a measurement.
{"formula": "CsNO3", "space_group": "P3_1", "property": "cell", "units": {"volume": "Å³ per atom", "a": "Å", "c": "Å"}, "notes": ["A calculated cell leaves out zero-point and thermal expansion, unless its method names them.", "The starting structure is a calculated one from the Materials Project, with 45 atoms in the primitive cell.", "A method without structure_from relaxed the crystal itself. Its time sums all of its runs on this crystal, with any search of magnetic orders. A method with structure_from starts from that ground state, whose runs its time leaves out, and so does one with relaxed_again_from, which then relaxes the crystal by its own method. Runs on elements and free atoms, which many crystals share, are mostly left out too. Machines differ, so like runs' times can differ severalfold. K-points are counted before symmetry."], "calculated": {"learned potentials": [{"method": "MACE-MPA-0 (a learned potential that was trained on PBE), at its own relaxed structure and not DFT's", "program": "UPET 0.3.1; MACE 0.3.16; ASE 3.30", "calculation": "a look by learned potentials", "values": {"volume": 19.45}, "vCPU_hours": 0.7, "longest_run": "The learned potentials MACE-MPA-0, PET-MAD, PET-OMat and PET-OMATPES, relaxation in each (18 atoms): 99 s on 4 vCPUs (AMD EPYC)", "time_is_shared_with": ["PET-MAD", "PET-OMATPES", "PET-OMat"]}, {"method": "PET-MAD (a learned potential that was trained on r²SCAN), at its own relaxed structure and not DFT's", "program": "UPET 0.3.1; MACE 0.3.16; ASE 3.30", "calculation": "a look by learned potentials", "values": {"volume": 17.7}, "vCPU_hours": 0.7, "longest_run": "The learned potentials MACE-MPA-0, PET-MAD, PET-OMat and PET-OMATPES, relaxation in each (18 atoms): 99 s on 4 vCPUs (AMD EPYC)", "time_is_shared_with": ["PET-OMATPES", "PET-OMat", "MACE-MPA-0"]}, {"method": "PET-OMat (a learned potential that was trained on PBE), at its own relaxed structure and not DFT's", "program": "UPET 0.3.1; MACE 0.3.16; ASE 3.30", "calculation": "a look by learned potentials", "values": {"volume": 19.04}, "vCPU_hours": 0.7, "longest_run": "The learned potentials MACE-MPA-0, PET-MAD, PET-OMat and PET-OMATPES, relaxation in each (18 atoms): 99 s on 4 vCPUs (AMD EPYC)", "time_is_shared_with": ["PET-MAD", "PET-OMATPES", "MACE-MPA-0"]}, {"method": "PET-OMATPES (a learned potential that was trained on r²SCAN), at its own relaxed structure and not DFT's", "program": "UPET 0.3.1; MACE 0.3.16; ASE 3.30", "calculation": "a look by learned potentials", "values": {"volume": 17.5}, "vCPU_hours": 0.7, "longest_run": "The learned potentials MACE-MPA-0, PET-MAD, PET-OMat and PET-OMATPES, relaxation in each (18 atoms): 99 s on 4 vCPUs (AMD EPYC)", "time_is_shared_with": ["PET-MAD", "PET-OMat", "MACE-MPA-0"]}], "the local density approximation": [{"method": "LDA", "program": "our DFT code", "values": {"volume": 15.61, "a": 10.461, "c": 7.413}, "vCPU_hours": 0.57, "longest_run": "Our DFT code, LDA single point (45 atoms, 12 k-points, spin-polarised): 54 s on 4 vCPUs (Intel Xeon)"}], "GGAs": [{"method": "AM05", "program": "VASP 6.6.1", "values": {"volume": 18.68, "a": 11.115, "c": 7.855}}, {"method": "BLYP", "program": "our DFT code", "values": {"volume": 20.22, "a": 11.413, "c": 8.066}, "vCPU_hours": 0.59, "longest_run": "Our DFT code, BLYP single point (45 atoms, 12 k-points, spin-polarised): 57 s on 4 vCPUs (Intel Xeon)"}, {"method": "PBE", "program": "VASP 6.6.1", "values": {"volume": 19.15, "a": 11.205, "c": 7.926}}, {"method": "PBE", "program": "our DFT code", "values": {"volume": 19.13, "a": 11.206, "c": 7.917}, "vCPU_hours": 0.52, "longest_run": "Our DFT code, PBE single point (45 atoms, 12 k-points, spin-polarised): 56 s on 4 vCPUs (Intel Xeon)"}, {"method": "PBEsol", "program": "our DFT code", "values": {"volume": 17.32, "a": 10.832, "c": 7.671}, "vCPU_hours": 0.44, "longest_run": "Our DFT code, PBEsol single point (45 atoms, 12 k-points, spin-polarised): 57 s on 4 vCPUs (Intel Xeon)"}, {"method": "PBEsol", "program": "VASP 6.6.1", "values": {"volume": 17.31, "a": 10.831, "c": 7.667}}, {"method": "revPBE", "program": "our DFT code", "caution": "Some of these results are doubtful; see the notes after them.", "values": {"volume": 22.08, "a": 11.953, "c": 8.03}, "vCPU_hours": 0.83, "longest_run": "Our DFT code, revPBE relaxation (45 atoms, 12 k-points, 11 steps): 78 s on 16 vCPUs (Intel Xeon)", "notes_on_the_results": {"notes": ["Its relaxation moved far from the starting structure, so its bonding may differ from the real crystal's."]}}, {"method": "RPBE", "program": "our DFT code", "values": {"volume": 22.13, "a": 11.883, "c": 8.144}, "vCPU_hours": 0.45, "longest_run": "Our DFT code, RPBE single point (45 atoms, 12 k-points, spin-polarised): 58 s on 4 vCPUs (Intel Xeon)"}], "GGAs with dispersion forces": [{"method": "BEEF-vdW", "program": "VASP 6.6.1", "values": {"volume": 19.81, "a": 11.329, "c": 8.021}}, {"method": "optB86b-vdW", "program": "VASP 6.6.1", "values": {"volume": 17.26, "a": 10.819, "c": 7.66}}, {"method": "optB88-vdW", "program": "VASP 6.6.1", "values": {"volume": 17.28, "a": 10.822, "c": 7.665}}, {"method": "PBE+D3", "program": "our DFT code", "values": {"volume": 18.15, "a": 11.004, "c": 7.79}, "vCPU_hours": 0.4, "longest_run": "Our DFT code, PBE+D3 single point (45 atoms, 12 k-points, spin-polarised): 56 s on 4 vCPUs (Intel Xeon)"}, {"method": "rev-vdW-DF2", "program": "VASP 6.6.1", "values": {"volume": 17.37, "a": 10.836, "c": 7.685}}, {"method": "revPBE+D3", "program": "our DFT code", "values": {"volume": 19.27, "a": 11.229, "c": 7.939}, "vCPU_hours": 0.46, "longest_run": "Our DFT code, revPBE+D3 single point (45 atoms, 12 k-points, spin-polarised): 57 s on 4 vCPUs (Intel Xeon)"}, {"method": "rVV10", "program": "VASP 6.6.1", "values": {"volume": 17.16, "a": 10.798, "c": 7.649}}, {"method": "vdW-DF-cx", "program": "VASP 6.6.1", "values": {"volume": 17.54, "a": 10.88, "c": 7.698}}, {"method": "vdW-DF2", "program": "VASP 6.6.1", "values": {"volume": 18.47, "a": 11.067, "c": 7.835}}, {"method": "vdW-DF3-opt2", "program": "VASP 6.6.1", "values": {"volume": 17.03, "a": 10.766, "c": 7.637}}], "meta-GGAs": [{"method": "LAK", "program": "VASP 6.6.1", "values": {"volume": 17.11, "a": 10.787, "c": 7.64}}, {"method": "MS2", "program": "VASP 6.6.1", "values": {"volume": 17.93, "a": 10.958, "c": 7.757}}, {"method": "revTPSS", "program": "VASP 6.6.1", "values": {"volume": 18.61, "a": 11.102, "c": 7.846}}, {"method": "r²SCAN", "program": "our DFT code", "values": {"volume": 17.56, "a": 10.881, "c": 7.709}, "vCPU_hours": 0.58, "longest_run": "Our DFT code, r²SCAN single point with band energies (45 atoms, 12 k-points, bands at 28 k-points): 55 s on 16 vCPUs (AMD EPYC)"}, {"method": "r²SCAN", "program": "VASP 6.6.1", "values": {"volume": 17.56, "a": 10.886, "c": 7.702}}, {"method": "r²SCAN", "program": "ABINIT 10.8.3", "values": {"volume": 17.75, "a": 10.917, "c": 7.738}}, {"method": "r²SCAN+D3", "program": "our DFT code", "values": {"volume": 17.2, "a": 10.806, "c": 7.656}, "vCPU_hours": 0.41, "longest_run": "Our DFT code, r²SCAN+D3 single point (45 atoms, 48 k-points): 33 s on 16 vCPUs (Intel Xeon)"}, {"method": "r²SCAN+D4", "program": "our DFT code", "values": {"volume": 17.28, "a": 10.823, "c": 7.668}, "vCPU_hours": 0.5, "longest_run": "Our DFT code, r²SCAN+D4 single point with band energies (45 atoms, 12 k-points, bands at 16 k-points): 29 s on 16 vCPUs (AMD EPYC)"}, {"method": "r²SCAN+rVV10", "program": "our DFT code", "values": {"volume": 16.81, "a": 10.722, "c": 7.597}, "vCPU_hours": 0.52, "longest_run": "Our DFT code, r²SCAN+rVV10 single point with band energies (45 atoms, 12 k-points, bands at 16 k-points): 39 s on 16 vCPUs (Intel Xeon)"}, {"method": "SCAN", "program": "VASP 6.6.1", "values": {"volume": 17.27, "a": 10.818, "c": 7.669}}], "hybrid functionals": [{"method": "B3LYP", "program": "our DFT code", "values": {"volume": 19.23, "a": 11.214, "c": 7.948}, "vCPU_hours": 1.3, "longest_run": "Our DFT code, B3LYP relaxation (45 atoms, 9 k-points, 7 steps): 1.8 min on 16 vCPUs (AMD EPYC)"}, {"method": "HSE06", "program": "our DFT code", "values": {"volume": 18.51, "a": 11.075, "c": 7.841}, "vCPU_hours": 1.3, "longest_run": "Our DFT code, HSE06 relaxation (45 atoms, 9 k-points, 6 steps): 2.2 min on 16 vCPUs (Intel Xeon)"}, {"method": "HSE06", "program": "VASP 6.6.1", "values": {"volume": 18.52, "a": 11.076, "c": 7.846}}, {"method": "HSE06+D3", "program": "our DFT code", "values": {"volume": 17.41, "a": 10.851, "c": 7.684}, "vCPU_hours": 1.2, "longest_run": "Our DFT code, HSE06+D3 relaxation (45 atoms, 9 k-points, 7 steps): 84 s on 16 vCPUs (AMD EPYC)"}, {"method": "HSEsol", "program": "our DFT code", "values": {"volume": 17.17, "a": 10.801, "c": 7.648}, "vCPU_hours": 5.9, "longest_run": "Our DFT code, HSEsol relaxation (45 atoms, 9 k-points, 7 steps): 17 min on 16 vCPUs (AMD EPYC)"}, {"method": "PBE0", "program": "our DFT code", "values": {"volume": 18.47, "a": 11.069, "c": 7.833}, "vCPU_hours": 2.6, "longest_run": "Our DFT code, PBE0 single point with band energies (45 atoms, 9 k-points, bands at 1 k-point): 3.9 min on 16 vCPUs (Intel Xeon)"}, {"method": "r²SCAN0", "program": "our DFT code", "values": {"volume": 17.4, "a": 10.848, "c": 7.682}, "vCPU_hours": 1.3, "longest_run": "Our DFT code, r²SCAN0 single point with band energies (45 atoms, 9 k-points, bands at 1 k-point): 88 s on 16 vCPUs (Intel Xeon)"}, {"method": "r²SCANh", "program": "our DFT code", "values": {"volume": 17.49, "a": 10.867, "c": 7.698}, "vCPU_hours": 1.1, "longest_run": "Our DFT code, r²SCANh relaxation (45 atoms, 9 k-points, 5 steps): 57 s on 16 vCPUs (AMD EPYC)"}]}, "without_a_value": [{"methods": ["r²SCAN-L in VASP"], "why": "Our set-up doesn't run it."}, {"methods": ["OFR2 in VASP"], "why": "Our set-up doesn't run it."}]}